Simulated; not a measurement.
{"material": "MoIr₃ on AlGaN₂(000-1)", "family": "contacts to nitride semiconductors", "design": {"semiconductor": "AlGaN2", "face": "(000-1)", "contact": "MoIr3"}, "name": "MoIr₃ on AlGaN₂(000-1)", "semiconductor": "AlGaN2", "semiconductor_face": "(000-1)", "contact": "MoIr3", "contact_structure": "relaxed from COD 1523680", "contact_space_group": "P6_3/mmc", "spin": "none, so any magnetic order is left out", "terminating_element": null, "segregated_element": null, "method": "Periodic cells of alternating semiconductor and contact, each with two interfaces and its own orientation of the contact, which takes the strain. The learned potential PET-MAD chose each cell's endings and arrangement. Our DFT code then relaxed all but the semiconductor's middle in r²SCAN (PAW, 480 eV). A barrier joins r²SCAN's Fermi level to the bulk's HSE06 band edges through the electrostatic potential in that middle, with spin–orbit coupling in the valence edge. It is the named face's, and the interface energy is the mean of that face's and the opposite one's. The interface energy is against the bulk semiconductor and the strained contact, whose strain energy is the learned potential's, at the chemical potentials given, which are in the middle of any range that is left free, and against the pure element for any added atoms. That with no reservoir has each cell at the potentials that favour it least, of those that the two crystals allow with the difference between the two mixed elements held as given. A relaxation has settled once its forces are under 0.12 eV/Å and the next step promises under 0.03 eV, or once they are under 0.35 eV/Å and two steps have gained under 0.03 eV.", "check_against_measurements": {"summary": "This method failed its comparison with measurements on such contacts. Against published electron barriers of 13 contacts on GaN and AlN, it was 1.16 eV off (root mean square), though studies of n-type and p-type layers differ by more than that among themselves. Within one study, the difference between two contacts was 1.00 eV off, which is worse than the 0.42 eV of predicting none. AlGaN₂, BN, most compounds and interface energies are unchecked. That comparison came before the search was made to favour stoichiometric faces, and a rerun of most of its cases was still worse than predicting none. The calculated gaps of GaN and AlN are 3.15 and 5.61 eV, against a measured 3.43 (Liu et al., MRS Proceedings) and 6.02 (Physical Review B 82, 075208, 2010). So these values are this method's, and aren't known to be a real contact's.", "properties": {}}, "notes": ["with one cell, the barrier is that of the arrangement found, and another search could give a different one", "across this face the ordered alloy is a stack of pure planes, and each face is tried with only three of its four endings, so which parent compound's layer the contact meets, and a surplus of up to a plane, needn't be a preference", "on this polar face the barrier is rough, as the potential's slope in the semiconductor's middle is followed in a straight line to the face", "every interface is clean and at 0 K; the search lets the outer 3 to 4 Å of each crystal mix, which for a reactive metal can take up most or all of the contact, as that may be only 11 Å thick", "the search is short and can miss the lowest arrangement, and the barriers have no image lowering or band bending", "the k-mesh is shifted to leave out the zone's centre, so states at a band's very edge aren't sampled; a negative barrier means that the Fermi level lies in the band, and its size is rough", "VASP supplied the band edges' small steps from the k-mesh to the true extrema, and the spin–orbit shift", "the two mixed elements' chemical potentials differ as the energies of formation of AlN and GaN do, or as nearly as the contact allows", "in choosing the cells, any more or less N than a stoichiometric face has was priced at whichever end of the semiconductor's range of chemical potentials favours it least", "AlGaN₂ is an ordered crystal, which stands for the alloy with equal parts", "the search could add or remove outer atoms, so the element that meets the contact needn't be the one that usually ends this face"], "electron_barrier_eV": 1.78, "hole_barrier_eV": 2.4, "hse06_band_gap_eV": 4.18, "interface_energy_J_per_m2": 2.18, "interface_energy_with_no_reservoir_J_per_m2": 2.18, "values_are": "means over the cells", "cells_without_a_result": 0, "barrier_standard_error_eV": 0.27, "barrier_standard_error_is": "from the 0.27 eV by which such a contact's cells usually scatter", "chemical_potentials_against_the_elements_eV": {"Al": -2.6, "Ga": -0.65, "N": -0.65, "Mo": -0.72, "Ir": -0.24}, "cells": [{"contact_face": "(0001)", "contact_strains_percent": [-1.0, -1.0], "area_angstrom2": 25.7, "formula": "Al12Ga12Ir21Mo7N24", "electron_barrier_eV": 1.78, "hole_barrier_eV": 2.4, "interface_energy_J_per_m2": 2.18, "rough_electron_barrier_at_the_opposite_face_eV": 2.67, "k_mesh": [6, 6, 1], "largest_force_eV_per_angstrom": 0.106, "relaxation_settled": true, "thickest_mixed_layer_angstrom": 0.0, "contact_atoms": 28, "contact_atoms_over_3.6_angstrom_from_the_semiconductors": 20, "structure_from_the_learned_potential": {"lattice_angstrom": [[4.718, 2.724, 0.0], [-4.718, 2.724, 0.0], [1.583, -0.913, 36.122]], "species": ["Ir", "Ir", "Ir", "Mo", "Ir", "Ir", "Ir", "Mo", "Ga", "Ga", "Ga", "N", "N", "N", "Al", "Al", "Al", "N", "N", "N", "Ga", "Ga", "Ga", "N", "N", "N", "Al", "Al", "Al", "N", "N", "N", "Ga", "Ga", "Ga", "N", "N", "N", "Al", "Al", "Al", "N", "N", "N", "Ga", "Ga", "Ga", "N", "N", "N", "Al", "Al", "Al", "N", "N", "N", "Ir", "Mo", "Ir", "Ir", "Ir", "Ir", "Ir", "Mo", "Mo", "Ir", "Ir", "Ir", "Ir", "Mo", "Ir", "Ir", "Mo", "Ir", "Ir", "Ir"], "cartesian_positions_angstrom": [[-3.143, 2.726, -12.594], [-0.787, 1.358, -12.593], [-0.781, 4.077, -12.595], [1.577, 2.722, -12.566], [0.781, 4.069, -10.425], [3.137, 2.734, -10.425], [0.804, 1.362, -10.426], [-1.572, 2.721, -10.437], [1.553, 0.938, -7.985], [0.038, 3.634, -7.984], [3.128, 3.598, -7.984], [-1.573, 2.723, -7.347], [0.0, 0.0, -7.264], [1.573, 2.723, -7.224], [-1.572, 2.723, -5.406], [0.001, -0.001, -5.374], [1.574, 2.723, -5.357], [-3.14, 3.624, -4.809], [-1.57, 0.915, -4.809], [-0.009, 3.629, -4.809], [-3.145, 3.632, -2.846], [-1.573, 0.908, -2.846], [0.0, 3.632, -2.846], [-1.573, 2.724, -2.178], [0.0, 0.0, -2.178], [1.573, 2.724, -2.178], [-1.573, 2.724, -0.286], [0.0, 0.0, -0.286], [1.573, 2.724, -0.286], [-3.145, 3.632, 0.286], [-1.573, 0.908, 0.286], [0.0, 3.632, 0.286], [-3.145, 3.632, 2.252], [-1.573, 0.908, 2.252], [0.0, 3.632, 2.252], [-1.573, 2.724, 2.919], [0.0, 0.0, 2.919], [1.573, 2.724, 2.919], [-1.571, 2.724, 4.807], [0.001, 0.0, 4.808], [1.574, 2.724, 4.808], [-3.145, 3.632, 5.391], [-1.572, 0.908, 5.392], [0.0, 3.631, 5.392], [-3.145, 3.634, 7.344], [-1.571, 0.91, 7.345], [-0.0, 3.632, 7.345], [0.002, 0.001, 8.021], [1.573, 2.726, 8.021], [-1.575, 2.725, 8.025], [1.595, 2.74, 9.9], [0.004, 5.424, 9.9], [-1.592, 2.734, 9.906], [-0.005, 3.612, 10.46], [-1.547, 0.91, 10.463], [1.556, 0.928, 10.471], [2.478, 3.222, 12.503], [0.026, 1.802, 12.429], [0.01, 4.41, 12.505], [-2.44, 3.23, 12.507], [0.843, 3.13, 14.638], [-3.964, 3.149, 14.64], [-1.547, 1.856, 14.641], [-1.554, 4.53, 14.667], [0.016, 1.805, 16.894], [2.381, 3.174, 16.876], [0.019, 4.52, 16.875], [-2.354, 3.166, 16.875], [0.804, 3.17, 19.092], [-1.556, 4.53, 19.088], [-3.915, 3.164, 19.093], [-1.564, 1.808, 19.093], [0.014, 1.807, 21.292], [2.375, 3.172, 21.306], [0.014, 4.527, 21.307], [-2.35, 3.167, 21.307]]}, "structure_relaxed_in_r2scan": {"lattice_angstrom": [[4.718, 2.724, 0.0], [-4.718, 2.724, 0.0], [1.584, -0.918, 36.076]], "species": ["Ir", "Ir", "Ir", "Mo", "Ir", "Ir", "Ir", "Mo", "Ga", "Ga", "Ga", "N", "N", "N", "Al", "Al", "Al", "N", "N", "N", "Ga", "Ga", "Ga", "N", "N", "N", "Al", "Al", "Al", "N", "N", "N", "Ga", "Ga", "Ga", "N", "N", "N", "Al", "Al", "Al", "N", "N", "N", "Ga", "Ga", "Ga", "N", "N", "N", "Al", "Al", "Al", "N", "N", "N", "Ir", "Mo", "Ir", "Ir", "Ir", "Ir", "Ir", "Mo", "Mo", "Ir", "Ir", "Ir", "Ir", "Mo", "Ir", "Ir", "Mo", "Ir", "Ir", "Ir"], "cartesian_positions_angstrom": [[-3.136, 2.716, -12.606], [-0.78, 1.367, -12.607], [-0.794, 4.087, -12.609], [1.568, 2.721, -12.525], [0.753, 4.061, -10.43], [3.144, 2.765, -10.432], [0.826, 1.336, -10.429], [-1.57, 2.726, -10.389], [1.524, 0.948, -7.984], [0.06, 3.652, -7.984], [3.134, 3.569, -7.986], [-1.572, 2.723, -7.382], [-0.0, -0.001, -7.237], [1.573, 2.723, -7.212], [-1.573, 2.723, -5.429], [0.0, -0.001, -5.37], [1.573, 2.724, -5.358], [-3.136, 3.624, -4.801], [-1.57, 0.919, -4.801], [-0.012, 3.627, -4.801], [-3.145, 3.632, -2.846], [-1.573, 0.908, -2.846], [0.0, 3.632, -2.846], [-1.573, 2.724, -2.178], [0.0, 0.0, -2.178], [1.573, 2.724, -2.178], [-1.573, 2.724, -0.286], [0.0, 0.0, -0.286], [1.573, 2.724, -0.286], [-3.145, 3.632, 0.286], [-1.573, 0.908, 0.286], [0.0, 3.632, 0.286], [-3.145, 3.632, 2.252], [-1.573, 0.908, 2.252], [0.0, 3.632, 2.252], [-1.573, 2.724, 2.919], [0.0, 0.0, 2.919], [1.573, 2.724, 2.919], [-1.572, 2.724, 4.811], [0.0, 0.0, 4.812], [1.573, 2.724, 4.812], [-3.144, 3.632, 5.391], [-1.572, 0.908, 5.392], [0.0, 3.633, 5.392], [-3.143, 3.633, 7.352], [-1.572, 0.908, 7.353], [-0.0, 3.634, 7.353], [0.003, 0.004, 8.016], [1.57, 2.724, 8.016], [-1.571, 2.723, 8.019], [1.592, 2.737, 9.912], [0.004, 5.427, 9.914], [-1.589, 2.735, 9.918], [-0.002, 3.623, 10.454], [-1.557, 0.907, 10.454], [1.565, 0.923, 10.464], [2.461, 3.217, 12.513], [0.017, 1.797, 12.436], [0.008, 4.432, 12.515], [-2.42, 3.223, 12.518], [0.834, 3.134, 14.63], [-3.958, 3.156, 14.632], [-1.553, 1.842, 14.636], [-1.561, 4.532, 14.647], [0.023, 1.803, 16.861], [2.379, 3.174, 16.872], [0.017, 4.514, 16.878], [-2.355, 3.169, 16.872], [0.809, 3.169, 19.068], [-1.569, 4.527, 19.084], [-3.913, 3.158, 19.066], [-1.57, 1.804, 19.068], [0.018, 1.803, 21.288], [2.371, 3.176, 21.278], [0.018, 4.525, 21.271], [-2.352, 3.161, 21.278]]}}], "run_times": ["structure search with the learned potential PET-MAD (76 atoms): 412 s on 16 vCPUs (AMD EPYC).", "r²SCAN relaxation in our DFT code (76 atoms): 149 s on 16 vCPUs (Intel Xeon).", "r²SCAN single point in our DFT code (76 atoms): 606 s on 16 vCPUs (Intel Xeon)."]}